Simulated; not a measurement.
{"formula": "BiSb2Te3", "space_group": "P-3m1", "property": "vacancy", "of": {"defect": "Bi vacancy", "charge": 0}, "method": {"name": "r²SCAN+rVV10 supercell, relaxed in a fixed cell", "program": "dft", "known_error": "In 25 pure metals the vacancy's energy was 0.3 eV from the measured one on average and up to 1.1 eV off; no alloy or metallic compound was checked, and of magnetic compounds only two oxides, whose O vacancies were 0.3 and 0.9 eV too high."}, "notes": ["The values leave out spin–orbit coupling."], "caution": "The crystal's structure or ground state is in some doubt; see the notes after the results.", "structure": {"cell": {"a": 4.34, "c": 24.476}, "sites": [["Bi", "2c", 0, 0, 0.1322], ["Sb", "2d", "1/3", "2/3", 0.2963], ["Sb", "2d", "1/3", "2/3", 0.5309], ["Te", "2c", 0, 0, 0.3647], ["Te", "2d", "1/3", "2/3", 0.061], ["Te", "2d", "1/3", "2/3", 0.7833]], "relaxed_in": "r²SCAN+rVV10", "starting_structure": "a calculated one from the Open Quantum Materials Database"}, "values": {"formation_energy_with_its_atom_put_in_its_element_eV": null, "element_as": null, "change_of_net_moment_muB": null}, "ground_state": {"method": "r²SCAN+rVV10", "program": "dft", "energy_above_hull_meV_per_atom": 7, "magnetic_order": "none"}, "notes_on_the_results": {"notes": ["Its energy isn't settled. It seems to shift the Fermi level of so small a supercell, which can make its energy far too high. In a supercell of 84 atoms that repeats every 11.5 Å, the calculation gave 1.44 eV for the vacancy, against rhombohedral Bi (space group R-3m). A lone vacancy's energy in this crystal may be very different, so nothing here counts as a value. A learned potential (PET-OMat) gave DFT its first guess.", "The remaining notes are on the crystal's structure and ground state.", "The ground state's bands, in r²SCAN+rVV10, touch or overlap only slightly, and that functional can close a real gap.", "Spin–orbit coupling takes the ground state's density of states at the Fermi level from 0.01 to 0.07 per eV per atom."]}, "run_times": {"this_property": ["The learned potential PET-OMat, relaxations of a supercell with a vacancy (83 atoms, 1 defect position): 30 s on 16 vCPUs (Intel Xeon).", "r²SCAN+rVV10 relaxation in a fixed cell, 2 runs (4 k-points): 2.2 min (83 atoms, 5 steps) and 2.2 min (84 atoms, 7 steps) on 16 vCPUs (Intel Xeon).", "r²SCAN+rVV10 single point, 4 runs (83 atoms): from 51 s (4 k-points) to 7.7 min (24 k-points) on 16 vCPUs (Intel Xeon), summing to 12 min.", "r²SCAN+rVV10 single point, 2 runs (12 atoms): 9 s (28 k-points) and 56 s (168 k-points) on 4 vCPUs (AMD EPYC 9R45).", "Together these used 4.6 vCPU-hours.", "Its runs, timed or not, include those on the perfect crystal, but not any shared ones behind its element's energy."]}}